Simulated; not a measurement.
{"formula": "Rb2CaH4", "space_group": "I4/mmm", "property": "large polarons", "method": {"name": "r²SCAN, by Fröhlich's model and Feynman's solution of it, from the band masses, the Born charges and the vibrations at Γ", "program": "dft", "known_error": "In our tests on six simple semiconductors and halides, the electrons' coupling lay within 20% of the value that follows from measurements in five (listed by Devreese, arXiv:cond-mat/0004497) and was half of it in CuCl (whose measured phonon we took from memory), and holes, edges of d or f bands and compounds of Pb, Bi or Po weren't tested."}, "notes": ["Masses are in electron masses, at the polar phonons' energy from each band edge, and α is the Fröhlich coupling. The model leaves out short-range forces, which can trap a carrier whatever its α.", "Here k is in the reciprocal vectors of the cell that is given.", "The remaining notes are on the crystal's structure and ground state.", "The gap in r²SCAN is typically 20 to 30% too narrow, by our tests."], "values": {"electron_frohlich_coupling": null, "electron_polaron_binding_meV": null, "electron_polaron_mass_m_e": null, "hole_frohlich_coupling": 5.23, "hole_polaron_binding_meV": 468, "hole_polaron_mass_m_e": null, "mean_longitudinal_polar_phonon_meV": 83}, "structure": {"cell": {"a": 4.481, "c": 14.778}, "sites": [["Rb", "4e", 0, 0, 0.3524], ["Ca", "2a", 0, 0, 0], ["H", "4c", 0, 0.5, 0], ["H", "4e", 0, 0, 0.1558]], "relaxed_in": "r²SCAN", "starting_structure": "a measured one, of the deuterated compound, from the Crystallography Open Database"}, "ground_state": {"method": "r²SCAN", "program": "dft", "energy_above_hull_meV_per_atom": 4, "magnetic_order": "none"}, "notes_on_the_results": {"notes": ["ε∞ is 2.79 and ε₀ is 8.46, and 1/ε∞ − 1/ε₀, as a mean over directions, is 0.239. The longitudinal polar modes that screen most lie between 51 and 151 meV.", "Electrons, at the zone-boundary point k = (0.5, 0, 0.5): the conductivity mass is 0.82, and α uses ⟨√m⟩² = 1.2. Summed over the polar modes, α is 3.38, and with a mean phonon of 83 meV the length √(ħ/2mω) is 6.3 Å. The polaron is bound by 294 meV, and its mass is 2.7. With the band's anisotropy, the coupling adds to the polaron's mass, to first order, as α = 4.83 would in a round band. By direction and band, the masses run from about 0.44 to 52 or more, so one mass stands for them only roughly. The band is no ellipsoid, and by a rough estimate its warping could change the polaron's mass by over a fifth. None of these numbers for the electrons counts as a value, since in some directions their band turns back short of the energy at which its mass is fitted, so that the fitted masses jump from one direction to the next.", "Holes, at a point near k = (0.44, 0, 0): the conductivity mass is 2.4, and α uses ⟨√m⟩² = 2.7. Summed over the polar modes, α is 5.23, and with a mean phonon of 83 meV the length √(ħ/2mω) is 4.1 Å. The polaron is bound by 468 meV, and its mass is 13. With the band's anisotropy, the coupling adds to the polaron's mass, to first order, as α = 6.32 would in a round band. By direction and band, the masses run from about 0.97 to 4.6 or more, so one mass stands for them only roughly. The polaron's mass counts as no value, since at so strong a coupling it rises steeply with any error in α, and the carrier may trap itself.", "Each band within 0.12 eV of an edge is calculated out to 0.4 Å⁻¹ from it, and interpolated smoothly between the calculated directions. The conductivity mass is from the carriers' mean squared speed in those bands, by Boltzmann's weights. Their kT is set to two fifths of the phonons' energy, so that a parabolic band's current would be carried at that energy.", "For the coupling and the range of masses, a band is taken as a parabola in each direction, which understates α and the polaron's mass where it flattens further out. Where it doesn't reach the phonons' energy, the parabola is fitted where it comes nearest to that, and is rough. In the coupling, a split-off band counts by its Boltzmann factor at 300 K, or is left out if it's over 0.04 eV away and flat in some direction. A polaron's mass is the conductivity mass times the factor that Feynman's whole solution gives for the ellipsoid that best fits its band."]}, "run_times": {"this_property": ["r²SCAN DFPT Γ-point phonons, permittivity and Born charges with their ground state (7 atoms, 75 k-points, further k-points of its own for the field's response): 23 s on 4 vCPUs (Intel Xeon).", "r²SCAN single point with band energies, 2 runs (7 atoms, 75 k-points): 7 s (bands at 105 k-points) and 7 s (bands at 99 k-points) on 4 vCPUs (Intel Xeon).", "Together these used 2.5 vCPU-minutes."]}}